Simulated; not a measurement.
{"step": "CH3CH2I* → C2H5* + I*", "covered_by": "acac*, 4 in the cell, or 2.3 a nm²", "abbreviations": {"acac": "acetylacetonate, C5H7O2"}, "face": "Mo(110)", "about": "Part of a network of reactions for the thermal atomic layer deposition of Mo on itself. The slab was cut from the crystal at rev-vdW-DF2's lattice (a = 3.149 Å), and is 6.7 Å thick, with its lowest 50% of atoms held. In rev-vdW-DF2's tests of this slab with Cl, CO and an adatom, a finer k-mesh than the energies' moved an energy of adsorption by up to 0.03 eV (1.5%), a wider cell (where the site was the same) by 0.02 eV (0.8%), and more held layers by 0.02 eV (0.9%), where the percentages are of those energies' mean size. ", "method": "Plane-wave PAW DFT in our DFT code. rev-vdW-DF2 made the structures and vibrations, from starts that learned potentials proposed, and r²SCAN+rVV10, optB88-vdW and RPBE are single points on those structures. optB88-vdW is close kin to rev-vdW-DF2, so their agreement shows little. RPBE has no dispersion, so it binds large fragments too weakly, to the slab and to each other. A star marks what is adsorbed. Energies are electronic, with no zero-point energy unless they say so. PET-MAD ran with D3 dispersion. The slab is Mo100, with its lowest 50 atoms held, in a cell of 1.75 nm² by 25 Å, with a dipole correction. Its k-mesh is 2×2 shifted for structures and 3×3 for energies, which are extrapolated from a Gaussian smearing of 0.2 eV. Each energy had a search for lower electronic states. rev-vdW-DF2's also tested for a magnet, and the other methods have spin only where it found one. In a bond or a structure the slab's atoms are marked (s) and the layer's (l), and z is from the slab's highest atom under the layer alone. Atoms count as bonded within 1.22 times the sum of their covalent radii plus 0.1 Å, and hollows of different stacking aren't told apart. Wavenumbers are with the slab held still, so by the reduced mass the stretch of a bond to one of its atoms is too low, by up to about half where that atom is much the lighter. The layer is held still too, so the stretch of a heavy atom's bond to one of its light atoms can be several times too low. The layer's copies are spectators, and whatever the equation names is added to them. Every structure has that same count, which stay whole on the slab but are arranged anew, and its energy is taken against the layer alone, as its own search arranged it, which needn't be the lowest way. What is added can squeeze the spectators into the rest of a small cell, which can cost more than on a wide face at this coverage. Only a metal atom that is added, bare or in a complex, may bond to spectators, and not if one of its ligands is their like. Any other bond to one counts as another species, and so as another step. Whether such a layer would form, or last at a process's temperature, isn't tested here. Each reactant and product is at its lowest found, in a cell of its own with the whole layer.", "the_layer_alone_in_rev-vdW-DF2": {"copies_by_their_bonds": {"C to 1 Mo (×2); C to 2 Mo; O to 2 Mo (×2)": 3, "C to 2 Mo (×3); O to 2 Mo; O to 3 Mo": 1}}, "search": "The learned potential PET-MAD began 18 scans and 40 guesses with the bonds half made, tried tops in 112 further arrangements of the spectators, and refined the lowest. DFT tried 2 of its lowest paths, and a lower one may exist. Moves between sites, of the spectators too, are taken to be faster than the step.", "known_errors": ["Against 15 barriers of small molecules on Ru, Rh, Ir and NiAl, derived from measurements (three are those of functionals that match molecular beams, one of them RPBE), the mean absolute error was 0.41 eV (46% of the mean size) in rev-vdW-DF2, 0.50 (55%) in r²SCAN+rVV10, 0.35 (39%) in optB88-vdW and 0.16 (18%) in RPBE. On average rev-vdW-DF2 put the 7 from the gas 0.56 eV (77%) too low, the 5 splittings on the surface 0.29 eV (31%) too low and the 3 recombinations 0.28 eV (22%) too high. In rev-vdW-DF2, 29 differences between them of over 0.2 eV (0.87 on average) were 58% off, and 86% had the right sign. So rev-vdW-DF2 missed our pass mark (0.2 eV and 25%, with differences under 50% off and 85% right in sign). RPBE met it. Trends between faces are barely tested. No measured case had a halogen, a precursor or a large ligand, or was on Mo or a silicide.", "That check is of clean faces. Among spectators only two values were checked, water's binding among O on Ru and CO's barrier to burning among O on Rh (with 0.44 of a layer, against the measured 0.5), and the mean absolute error was 0.18 eV (20% of the mean size) in rev-vdW-DF2, 0.33 (37%) in r²SCAN+rVV10, 0.18 (21%) in optB88-vdW and 0.27 (30%) in RPBE. These are too few for a pass.", "A lower arrangement may exist. A fragment that is no step's reactant has seldom had such a start.", "Of 161 random states and tops on covered faces, a search twice as long from another seed found one lower by over 0.1 eV for 29 (18%), by 1.12 eV at most, and only a higher one for 25. It found one for 1 of the 2 that had none.", "In 14 random cases with no spin in the narrower cells, VASP's r²SCAN+rVV10 gave the saddles' heights over their two ends within 0.008 eV of this program's on average (1.0% of their mean size), and 0.04 eV at worst."], "outcome": "The top is a saddle that was converged on DFT's forces, with a negative curvature along its mode. DFT relaxations from its two sides gave the structures before and after it. Those could stop at 0.05 eV/Å, so either may be a shelf and no true minimum.", "top_above_the_reactants_eV": {"covered": {"r²SCAN+rVV10": 0.68, "optB88-vdW": 0.71, "RPBE": 0.99}, "clean": {"rev-vdW-DF2": 0.25, "r²SCAN+rVV10": 0.24, "optB88-vdW": 0.26, "RPBE": 0.31}}, "top_above_the_free_molecule_eV": {"covered": {"r²SCAN+rVV10": -0.43, "optB88-vdW": -0.37, "RPBE": 1.34, "signs": "differ, but only by RPBE's"}, "clean": {"rev-vdW-DF2": -1.16, "r²SCAN+rVV10": -1.31, "optB88-vdW": -1.15, "RPBE": -0.24}}, "top_above_the_products_eV": {"covered": {"r²SCAN+rVV10": 3.07, "optB88-vdW": 2.53, "RPBE": 2.5}, "clean": {"rev-vdW-DF2": 2.32, "r²SCAN+rVV10": 2.55, "optB88-vdW": 2.22, "RPBE": 2.0}}, "reaction_energy_eV": {"covered": {"rev-vdW-DF2": -2.06, "r²SCAN+rVV10": -2.4, "optB88-vdW": -1.82, "RPBE": -1.51, "range": "0.89 eV, 46% of their mean size (0.58 eV without RPBE)", "signs": "agree"}, "clean": {"rev-vdW-DF2": -2.07, "r²SCAN+rVV10": -2.31, "optB88-vdW": -1.96, "RPBE": -1.69}}, "rise_of_the_top_from_the_clean_face_eV": {"r²SCAN+rVV10": 0.88, "optB88-vdW": 0.78, "RPBE": 1.58, "signs": "agree"}, "rates": {"about": "By transition-state theory, at kT/h over the highest in free energy of the top and the two sides, with no tunnelling, diffusion or count of equivalent paths. Where two fragments meet, a constant is per site, and is to be multiplied by both coverages. The adsorbate's atoms vibrate harmonically on a rigid slab, with imaginary modes and those under 50 cm⁻¹ raised to that, which understates the entropy of what is loosely bound. They leave out the layer's own vibrations and the entropy of its arrangements.", "°C": [200, 300, 400], "forward": {"rev-vdW-DF2_zero_point_change_to_the_top_eV": -0.08, "rev-vdW-DF2_prefactor_over_the_top_at_300_°C_per_s": "5.9e+12", "log10_rate_constant_per_s": {"rev-vdW-DF2": [6.4, 7.6, 8.4], "r²SCAN+rVV10": [6.4, 7.5, 8.4], "optB88-vdW": [6.0, 7.2, 8.1], "RPBE": [3.0, 4.8, 6.0], "range": [3.4, 2.8, 2.4], "range_without_RPBE": [0.4, 0.4, 0.3]}}, "backward": {"rev-vdW-DF2_zero_point_change_to_the_top_eV": -0.01, "rev-vdW-DF2_prefactor_over_the_top_at_300_°C_per_s": "8.2e+13", "log10_rate_constant_per_s": {"rev-vdW-DF2": [-15.2, -10.0, -6.4], "r²SCAN+rVV10": [-18.8, -13.0, -8.9], "optB88-vdW": [-13.0, -8.2, -4.8], "RPBE": [-12.7, -8.0, -4.6], "range": [6.1, 5.0, 4.3], "range_without_RPBE": [5.8, 4.8, 4.1]}}, "from_the_gas": {"about": "Of an ideal gas that is trapped at every collision, and then either leaves or takes this step, on 15 sites a nm². It assumes a free way to where the path begins, which may be a ready hole in the layer, so the real chance may be orders of magnitude lower.", "collisions_per_site_and_s_at_10_Pa": [6500.0, 5900.0, 5400.0], "log10_chance_per_collision_if_the_way_in_is_free": {"rev-vdW-DF2": [-0.5, -0.9, -1.1], "r²SCAN+rVV10": [0.0, -0.1, -0.3], "optB88-vdW": [-0.1, -0.3, -0.6], "RPBE": [-17.7, -15.1, -13.3], "range": [17.7, 15.0, 13.0], "range_without_RPBE": [0.5, 0.8, 0.8]}}}, "in_rev-vdW-DF2": {"apart": {"CH3CH2I*": "I to 2 Mo", "C2H5*": "C to 3 Mo; H to 1 Mo (×3); C to 1 Mo", "I*": "I to 3 Mo"}, "along_the_path": {"before": {"parting_C5–I8_Å": 2.28, "bonded": "I to 2 Mo"}, "top": {"eV_against_the_top_on_the_structures_mesh": 0.0, "parting_C5–I8_Å": 2.84, "bonded": "I to 3 Mo"}, "after": {"eV_against_the_top_on_the_structures_mesh": -1.27, "parting_C5–I8_Å": 3.75, "bonded": "C to 3 Mo; H to 1 Mo (×2); I to 3 Mo"}}, "at_the_top": {"bonds_to_the_slab_Å": {"I8–Mo(s)": [2.7, 2.9, 3.15]}, "own_bonds_Å": {"C1–H2": 1.1, "C1–H3": 1.1, "C1–H4": 1.11, "C1–C5": 1.49, "C5–H6": 1.09, "C5–H7": 1.1}, "bader_charge_e": -0.43, "bader_charges_e": {"C1": 0.03, "H2": 0.01, "H3": 0.0, "H4": 0.0, "C5": -0.24, "H6": 0.04, "H7": 0.01, "I8": -0.28}, "work_function_eV": {"the_layer_alone": 3.74, "with_it": 3.6}, "wavenumbers_cm-1": "306i 59 72 80 112 123 138 142 238 438 592 816 964 1026 1148 1350 1372 1415 1431 2885 2913 2961 3005 3118", "to_the_nearest_spectators_Å": ["H3–H(l) 1.88", "H7–H(l) 2.30", "H6–O(l) 2.62"], "structure_Å": "C1 0.00 0.00 4.06; H2 1.03 -0.20 4.38; H3 -0.58 -0.93 4.21; H4 -0.43 0.72 4.79; C5 -0.05 0.56 2.68; H6 0.87 0.86 2.19; H7 -1.02 0.79 2.22; I8 -0.12 3.36 2.25; Mo(s) -1.30 2.94 -0.15; Mo(s) 1.48 2.88 -0.12; Mo(s) 0.56 5.55 0.10; H(l) -0.96 -1.68 2.53; H(l) -2.94 1.62 3.17; O(l) 2.89 -0.72 1.62"}}, "notes": ["Some of the clean face's values are from a cell of another width.", "In RPBE the reactant lies above the free molecule at this structure, so barriers and rates from that state mean little there."], "doubts": ["The barrier to getting through the layer from the gas has no estimate here, and may be what limits this step."], "run_times": ["a search for a fragment's layers with the learned potential PET-MAD (212 atoms): 4,289 s on 16 vCPUs (AMD EPYC).", "anneals by molecular dynamics, and relaxations with a learned potential, and not DFT (156 atoms): 136 s on one shared H100.", "relaxations with a learned potential, and not DFT (156 atoms): 3 s on one shared H100.", "rev-vdW-DF2 relaxation of a slab in our DFT code, 4 runs (156 atoms): 498 to 811 s each on 16 vCPUs (AMD EPYC).", "a run of our DFT code that needed more memory, 3 runs (156 to 164 atoms): 298 to 345 s each on 16 vCPUs (AMD EPYC).", "rev-vdW-DF2 single point on a slab in our DFT code, with a search for lower electronic states, 3 runs (156 to 164 atoms): 355 to 485 s each on 32 vCPUs (AMD EPYC).", "a search for a fragment's poses with the learned potential PET-MAD (108 atoms): 541 s on 16 vCPUs (AMD EPYC).", "a search for a step's saddles with the learned potential PET-MAD, 2 runs (108 to 164 atoms): 1,300 to 5,434 s each on 16 vCPUs (AMD EPYC, Intel Xeon).", "a search for a fragment's poses among spectators with the learned potential PET-MAD (164 atoms): 1,266 s on 16 vCPUs (Intel Xeon).", "rev-vdW-DF2 search for a saddle and its ends in our DFT code, with the learned potential PET-MAD choosing the steps (164 atoms): 4,218 s on 16 vCPUs (Intel Xeon).", "r²SCAN+rVV10 single point on a slab in our DFT code, with a search for lower electronic states, 2 runs (156 to 164 atoms): 420 to 569 s each on 16 vCPUs (AMD EPYC, Intel Xeon).", "optB88-vdW single point on a slab in our DFT code, with a search for lower electronic states, 2 runs (156 to 164 atoms): 179 to 312 s each on 16 vCPUs (AMD EPYC).", "RPBE single point on a slab in our DFT code, with a search for lower electronic states, 2 runs (156 to 164 atoms): 107 to 149 s each on 16 vCPUs (AMD EPYC).", "rev-vdW-DF2 single point on a slab in our DFT code, with a search for lower electronic states (156 atoms): 78 s on 16 vCPUs (AMD EPYC).", "rev-vdW-DF2 force constants of an adsorbate by finite differences in our DFT code, 2 runs (164 atoms): 1,487 to 2,325 s each on 16 vCPUs (AMD EPYC, Intel Xeon)."]}